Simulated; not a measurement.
{"formula": "CsKSiTeSe2", "space_group": "P-1", "property": "Bader charges", "method": {"name": "r²SCAN+rVV10, with Bader's analysis of the density", "program": "our DFT code", "known_error": "In our tests on over 100 crystals, our DFT code's and VASP's mean charges of an element differed by 0.01 e in the median, and by about 0.3 e at most, in perchlorates, where our DFT code's match a calculation with all the electrons."}, "notes": ["A Bader charge is not an oxidation state: in a salt it's usually smaller, and in an alloy it also counts how the atoms share the space.", "Our own script averages the atoms' charges, and gives any maximum of the density on a bond between two like atoms of a non-metal or metalloid to those atoms.", "The values leave out spin–orbit coupling.", "The remaining notes are on the crystal's structure and ground state.", "The gap in r²SCAN+rVV10 is typically 20 to 30% too narrow, by our tests."], "structure": {"cell": {"a": 7.475, "b": 7.784, "c": 8.949, "alpha": 73.59, "beta": 68.03, "gamma": 63.2}, "sites": [["Cs", "2i", 0.1863, 0.4488, 0.1851], ["K", "2i", 0.438, 0.7951, 0.3742], ["Si", "2i", 0.1374, 0.9345, 0.7995], ["Te", "2i", 0.2419, 0.9992, 0.0191], ["Se", "2i", 0.1447, 0.1582, 0.5822], ["Se", "2i", 0.3085, 0.6258, 0.7571]], "relaxed_in": "r²SCAN+rVV10", "starting_structure": "a calculated one from the Open Quantum Materials Database"}, "values": {"mean_charges_e": {"Cs": 0.8, "K": 0.82, "Si": 1.74, "Te": -0.77, "Se": -1.3}, "mean_basin_volumes_Å3": {"Cs": 39.9, "K": 23.2, "Si": 11.5, "Te": 46.5, "Se": 45.8}}, "ground_state": {"method": "r²SCAN+rVV10", "program": "our DFT code", "energy_above_hull_meV_per_atom": 21, "magnetic_order": "none"}, "run_times": {"this_property": ["Our DFT code, r²SCAN+rVV10 single point with Bader charges (12 atoms, 100 k-points): 9 s on 16 vCPUs (AMD EPYC)."]}}